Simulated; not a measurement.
{"formula": "FeIr4", "space_group": "I4/m", "property": "magnetic moments under pressure", "method": {"name": "r²SCAN, from cells of slightly less and more volume with the shape and atoms relaxed, at 0 K", "program": "dft", "known_error": "In our tests of r²SCAN on three strongly magnetic metals, the net moment's fall with pressure was within 12% of the measured one in two of them, but three times too small in YFe₂, and in 29 crystals whose d ln m/d ln V was 1 or more, another meta-GGA found no magnetic order in half, and typically differed by a factor of two in the rest."}, "notes": ["The values leave out spin–orbit coupling.", "The remaining notes are on the crystal's structure and ground state.", "r²SCAN puts the magnetic metals Cr, Fe and Co too low in energy beside many of their compounds, so one that has been made can seem unstable, most of all where that element is among its competing phases.", "r²SCAN can give a metal moments that are too large, or that the real one lacks, and can choose the wrong order."], "structure": {"cell": {"a": 6.015, "c": 3.831}, "sites": [["Fe", "2a", 0, 0, 0], ["Ir", "8h", 0.1999, 0.3973, 0]], "relaxed_in": "r²SCAN", "starting_structure": "a calculated one from the Alexandria database"}, "values": {"log_moment_slope_with_log_volume": 0.8, "hydrostatic_bulk_modulus_GPa": 318}, "ground_state": {"method": "r²SCAN", "program": "dft", "energy_above_hull_meV_per_atom": 19, "magnetic_order": "antiferromagnetic"}, "notes_on_the_results": {"notes": ["With 2% less and more volume (steps of 0.02 in ln V), and the shape and atoms relaxed, in the same magnetic order, the pressure changes by +6.68 and −6.06 GPa, which is a bulk modulus of 318 GPa. Each 1% of volume changes a by 0.33% and c by 0.34%.", "The integral of the spin density's size, which is 0.79 μB per atom, changes by −1.64% when squeezed and by +1.54% when stretched, so d ln m/d ln V is 0.80."]}, "run_times": {"this_property": ["r²SCAN relaxation in a fixed cell, 7 runs (10 atoms, 648 k-points, spin-polarised): from 23 s (2 steps) to 39 s (3 steps) on 16 vCPUs (AMD EPYC), summing to 3.4 min."]}}